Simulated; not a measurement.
{"material": "amorphous Ta₅₃Si₂₁Al₁₃Ti₁₃ oxide", "family": "optical oxide films and glasses", "design": {"base": "Ta", "second": "Al", "second_percent": 13, "third": "Ti", "third_percent": 13, "fourth": "Si", "fourth_percent": 21}, "nominal_atomic_percent": {"Al": 4.06, "O": 68.75, "Si": 6.56, "Ta": 16.56, "Ti": 4.06}, "method": "One cell of this glass, which learned potentials quenched from the melt and DFT then relaxed. One cell's values scatter about the glass's. Springs kept the hot anions from pairing. So fast a quench leaves more disorder than a real glass has, and the composition may really crystallise or unmix. VASP then calculated the cells in r²SCAN+rVV10 at one k-point, without spin. A learned potential proposes how the ions follow a strain or a field, and directions in which it slides are pinned. That can leave one cell's modulus a fifth too high. The moduli are Voigt's averages, an upper bound. Neighbours are counted within 1.32 times the cation's usual distance to its three nearest anions, and their means are over the cations. The mean bond length averages each kind of bond's median. The formation energy is from the elements' crystals and molecules, with no correction. The electrons' responses are plain r²SCAN's. The spectrum is of independent electrons on a finer mesh, with the empty bands raised by HSE06's shift. Tauc's line is fitted where α is 30,000 to 200,000 per cm, and no gap is given where it ends well below the cells' lowest transitions. The index is at 633 nm, from ε∞ in a finite field, with that spectrum's dispersion.", "check_against_measurements": {"summary": "Against measurements on dense films and bulk glasses of oxides and oxynitrides, this method's mean error, and its root-mean-square error in a change, were: density 1% low and 5% (45 cases); Young's modulus 18% low and 21% (29 cases); index 1% high and 3% (34 cases); dielectric constant κ 3% low and 37% (76 cases); Tauc gap 13% low and 23% (31 cases, and 1 with no value). Over amorphous materials of all sorts, they were 1% high and 2% for 50 bond lengths, and 1% high and 13% for 53 coordination numbers. No formation energy or thermal conductivity was compared.", "properties": {"density": {"bar": "met", "least_change_taken_as_resolved": "12%"}, "Young's modulus": {"bar": "missed, with an error in a change of 21% (23% among films), against a bar of 11% and 64% for predicting no change", "least_change_taken_as_resolved": "26%"}, "refractive index": {"bar": "missed, with an error in a change of 4.1% among films, against a bar of 3.5% and 19% for predicting no change", "least_change_taken_as_resolved": "7%"}, "dielectric constant κ": {"bar": "missed, with an error in a change of 37% (45% among films), against a bar of 15% and 90% for predicting no change", "least_change_taken_as_resolved": "57%"}, "Tauc gap": {"bar": "missed, with an error in a change of 23%, against a bar of 9% and 39% for predicting no change", "least_change_taken_as_resolved": "26%"}, "mean bond length": {"bar": "missed, with an error in a change of 2.7% among films, against a bar of 2% and 22% for predicting no change", "least_change_taken_as_resolved": "4%"}, "mean coordination number": {"bar": "missed, with an error in a change of 13% (15% among films), against a bar of 10% and 69% for predicting no change", "least_change_taken_as_resolved": "17%"}}}, "atoms_in_the_cell": {"Al": 4, "O": 68, "Si": 7, "Ta": 16, "Ti": 4}, "density_g_per_cm3": 5.841, "youngs_modulus_gpa": 107.915, "mean_coordination": 5.226, "mean_bond_length_angstrom": 1.878, "formation_energy_ev_per_atom": -3.051, "static_dielectric_constant": 13.424, "refractive_index": 1.988, "tauc_gap_ev": 4.514, "bulk_modulus_gpa": 76.763, "shear_modulus_gpa": 42.63, "electronic_dielectric_constant": 3.811, "hse06_gap_between_levels_at_gamma_ev": 4.49, "failures": [], "structure_from_the_learned_potential": {"cubic_cell_side_angstrom": 10.891, "positions_angstrom": {"Al": [[7.541, 0.646, 1.739], [8.973, 3.324, 1.213], [5.096, 6.884, 9.82], [5.924, 2.699, 0.544]], "O": [[3.244, 1.838, 8.483], [7.582, 2.292, 1.083], [6.805, 6.227, 9.694], [10.242, 2.581, 0.113], [1.935, 2.896, 4.949], [6.627, 3.53, 9.85], [8.811, 6.675, 4.837], [9.946, 9.839, 6.026], [0.294, 4.733, 1.064], [0.692, 2.832, 7.49], [9.55, 0.664, 1.653], [5.667, 0.999, 1.534], [8.623, 7.806, 0.221], [5.355, 7.313, 3.856], [0.161, 7.237, 1.371], [10.091, 10.112, 8.838], [5.413, 7.239, 7.867], [6.602, 5.662, 6.377], [3.135, 6.552, 6.75], [3.688, 3.704, 6.894], [1.849, 3.359, 10.373], [10.698, 4.507, 9.27], [4.842, 4.893, 8.577], [10.861, 7.208, 6.455], [7.555, 10.195, 0.601], [10.662, 7.557, 9.564], [2.334, 4.328, 2.629], [3.849, 0.023, 10.681], [2.701, 6.935, 2.494], [4.822, 6.457, 0.662], [3.031, 0.373, 3.283], [1.441, 0.52, 6.088], [7.135, 5.514, 3.328], [5.108, 10.718, 4.529], [8.697, 8.832, 3.396], [1.465, 8.843, 7.797], [7.003, 10.145, 8.339], [5.474, 3.824, 1.863], [8.504, 4.751, 0.315], [1.041, 0.781, 10.161], [3.635, 8.932, 5.885], [5.956, 2.245, 7.19], [1.35, 9.636, 4.483], [8.81, 2.389, 7.395], [9.482, 2.968, 2.864], [4.638, 4.982, 4.808], [5.992, 8.546, 10.363], [3.077, 1.833, 1.37], [7.512, 0.34, 3.482], [10.133, 0.587, 4.271], [5.933, 1.176, 9.394], [4.228, 9.249, 1.86], [0.909, 1.803, 2.727], [8.347, 4.955, 8.396], [4.267, 9.813, 8.269], [10.082, 4.765, 6.072], [10.555, 9.564, 0.409], [8.637, 1.102, 9.593], [7.074, 8.731, 5.256], [6.699, 7.968, 1.941], [3.806, 1.098, 6.103], [8.568, 7.823, 7.688], [4.436, 2.493, 3.973], [3.448, 7.454, 9.441], [4.401, 2.827, 10.438], [6.831, 2.808, 4.534], [0.316, 5.986, 4.018], [7.335, 0.499, 6.084]], "Si": [[10.232, 1.55, 2.88], [0.349, 3.823, 10.625], [0.29, 10.575, 5.229], [7.271, 8.621, 0.555], [10.239, 7.999, 0.196], [10.255, 6.233, 5.345], [7.611, 4.82, 9.894]], "Ta": [[7.355, 7.419, 3.817], [1.131, 5.902, 2.355], [2.62, 2.579, 3.155], [9.91, 3.829, 7.659], [8.272, 10.101, 4.76], [10.132, 0.347, 10.507], [5.685, 1.419, 5.288], [5.884, 4.152, 3.628], [7.415, 1.064, 8.108], [4.511, 7.46, 2.175], [3.117, 10.457, 5.047], [10.395, 8.483, 7.928], [4.65, 5.493, 6.685], [2.321, 2.378, 6.691], [3.211, 8.237, 7.767], [2.739, 1.664, 10.329]], "Ti": [[4.904, 3.055, 8.661], [4.104, 0.178, 1.678], [7.219, 6.642, 7.778], [5.481, 10.212, 9.452]]}}, "structure_relaxed_by_dft": {"cubic_cell_side_angstrom": 10.839, "positions_angstrom": {"Al": [[7.501, 0.675, 1.748], [8.946, 3.365, 1.227], [4.977, 6.654, 9.692], [5.896, 2.723, 0.569]], "O": [[3.274, 1.817, 8.441], [7.549, 2.336, 1.112], [6.763, 6.21, 9.588], [10.187, 2.585, 0.104], [1.98, 2.927, 4.954], [6.597, 3.53, 9.782], [8.79, 6.686, 4.848], [9.923, 9.755, 5.999], [0.262, 4.717, 1.066], [0.721, 2.808, 7.466], [9.479, 0.688, 1.677], [5.639, 1.033, 1.534], [8.563, 7.786, 0.162], [5.34, 7.191, 3.81], [0.112, 7.218, 1.384], [10.026, 10.107, 8.792], [5.332, 7.201, 7.759], [6.545, 5.585, 6.335], [3.028, 6.492, 6.705], [3.735, 3.662, 6.908], [1.858, 3.365, 10.319], [10.656, 4.513, 9.204], [4.729, 4.951, 8.624], [10.828, 7.105, 6.494], [7.46, 10.142, 0.649], [10.646, 7.547, 9.524], [2.332, 4.329, 2.595], [3.822, 0.009, 10.655], [2.686, 6.942, 2.442], [4.77, 6.333, 0.613], [2.991, 0.395, 3.261], [1.462, 0.509, 6.057], [7.192, 5.457, 3.305], [5.089, 10.639, 4.443], [8.649, 8.811, 3.342], [1.444, 8.878, 7.706], [6.954, 10.054, 8.345], [5.433, 3.842, 1.881], [8.465, 4.769, 0.297], [1.048, 0.791, 10.086], [3.669, 8.839, 5.84], [5.959, 2.244, 7.15], [1.367, 9.57, 4.441], [8.8, 2.321, 7.408], [9.444, 3.0, 2.88], [4.56, 4.945, 4.774], [5.91, 8.479, 10.306], [3.067, 1.831, 1.366], [7.46, 0.399, 3.509], [10.088, 0.582, 4.268], [5.865, 1.162, 9.342], [4.261, 9.192, 1.872], [0.908, 1.827, 2.741], [8.321, 4.936, 8.316], [4.196, 9.788, 8.222], [10.02, 4.675, 5.975], [10.487, 9.552, 0.432], [8.524, 1.093, 9.639], [7.025, 8.68, 5.211], [6.667, 7.858, 1.897], [3.845, 1.06, 6.071], [8.517, 7.81, 7.641], [4.461, 2.465, 3.952], [3.369, 7.385, 9.37], [4.393, 2.831, 10.397], [6.84, 2.818, 4.553], [0.349, 5.975, 4.027], [7.312, 0.453, 6.087]], "Si": [[10.18, 1.574, 2.895], [0.357, 3.83, 10.56], [0.313, 10.506, 5.199], [7.199, 8.568, 0.52], [10.174, 7.987, 0.194], [10.221, 6.178, 5.34], [7.592, 4.821, 9.81]], "Ta": [[7.339, 7.368, 3.776], [1.124, 5.901, 2.343], [2.63, 2.588, 3.15], [9.871, 3.796, 7.602], [8.246, 10.048, 4.737], [10.081, 0.383, 10.468], [5.709, 1.392, 5.24], [5.875, 4.154, 3.644], [7.37, 1.027, 8.104], [4.523, 7.378, 2.114], [3.151, 10.374, 5.006], [10.345, 8.459, 7.886], [4.571, 5.469, 6.642], [2.339, 2.317, 6.676], [3.17, 8.195, 7.707], [2.739, 1.665, 10.289]], "Ti": [[4.899, 3.063, 8.617], [4.097, 0.163, 1.702], [7.162, 6.632, 7.688], [5.406, 10.137, 9.429]]}}, "run_times": ["melt and quench on the learned potential PET-MAD-S 1.6 (with VASP's single points, to correct its pressure), 6 runs (96 to 99 atoms): 6,638 to 7,207 s each on 4 vCPUs (AMD EPYC).", "r²SCAN+rVV10 relaxation in VASP, 6 runs (96 to 99 atoms): 743 to 1,677 s each on 16 vCPUs (AMD EPYC, Intel Xeon).", "r²SCAN response to a field in VASP, 4 runs (96 to 99 atoms): 965 to 2,321 s each on 16 vCPUs (AMD EPYC, Intel Xeon).", "r²SCAN+rVV10 force constants in VASP, 4 runs (96 to 99 atoms): 542 to 884 s each on 16 vCPUs (AMD EPYC).", "r²SCAN+rVV10 elastic constants in VASP, 6 runs (96 to 99 atoms): 1,264 to 1,607 s each on 16 vCPUs (AMD EPYC).", "HSE06 levels in VASP, 4 runs (96 to 99 atoms): 148 to 257 s each on 16 vCPUs (AMD EPYC).", "r²SCAN optical spectrum in VASP, 4 runs (96 to 99 atoms): 462 to 820 s each on 16 vCPUs (AMD EPYC).", "r²SCAN response to a field in VASP (again, by damped steps, as the Born charges had missed their sum rule) (96 atoms): 2,369 s on 16 vCPUs (AMD EPYC)."]}